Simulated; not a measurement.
{"property": "XPS core-level shifts at a defect", "host": "β-Si₃N₄", "formula": "Si3N4", "space_group": "P6_3/m", "defect": "a vacancy of N", "symbol": "v_N(-3)", "charge": -3, "series": ["Core-level shifts of the host's atoms around native defects in β-Si₃N₄"], "method": "Every value is calculated by DFT, and not measured, in the plane-wave PAW program VASP 6.6.1. The cell has 168 sites, on a lattice from r²SCAN in our DFT code, with one mean-value k-point, a cutoff of 410 eV and the PAW files N and Si_GW. The start is the lowest state of this charge in an earlier search of many sites, shapes and spins, in r²SCAN and HSE06. Its relaxation is in the meta-GGA r²SCAN, as a closed shell. That state's bonds, charges and core levels are used to choose at most three atoms, within 5.5 Å of the defect. On that structure, r²SCAN, the screened hybrid HSE06 and the GGA PBEsol give each one's binding energy as the difference of two total energies (ΔSCF), without and with a whole core hole. Its electron leaves the cell, the valence electrons relax, and the atoms and the other core electrons are held. The hole has no spin, and there is no spin–orbit coupling. Such an energy holds a constant of the PAW file, so only its shift is given, from a reference in the same supercell. Our own code aligns each cell with the perfect one by its far atoms' core levels, and takes out the potential of a charged defect's images, as Kumagai and Oba's point charges (Phys. Rev. B 89, 195205) in the crystal's calculated static permittivity. Bader charges are from critic2, with the smooth valence density summed in the whole density's basins, so they can differ from all-electron ones. The warm-ups start from neutral atoms' density, which in a charged cell draws a harmless warning from VASP's mixer (BRMIX).", "definitions": "A positive shift is to a higher binding energy. It's that between two peaks of one sample, with one Fermi level, in the limit of few defects. A defect that moves the Fermi level also moves all the peaks together, which isn't counted. A charged defect's own potential is counted, with no screening by free carriers or by a nearby defect of the other sign. The initial-state part is from the Kohn–Sham core level in the ground state, and the screening part is the rest, which is negative where the electrons screen the hole better than at the reference. The final state is the one that an SCF with a closed shell reached, and there are no satellites, widths or intensities. Few atoms lie beside a dilute defect, so a shift doesn't show that its peak could be seen. A small v is a vacancy.", "lab_check": "This method missed its lab check, whose mark was a mean miss of 25%. On 36 shifts of a host's atom with one or two known bonds changed, r²SCAN's mean miss was 0.63 eV, or 56% of the measured shifts' mean size (59% in HSE06 and 52% in PBEsol). Of the 34 that were measured at 0.3 eV or more, it gave 33 the right sign and 1 almost no shift, but it gave the smaller shift of Si–H in silicon the wrong sign. All are lines of O, C, Si, Ge or As, so no metal's line was checked, and none was measured at a lone defect in a bulk crystal. They are of the same bond at a surface, at an interface or in a film, where its strain, screening and charge differ. Our shift was too large in 13 of the 14 where our defect was charged (mostly O–H), and too small in 15 of the 22 where it was neutral. On 6 shifts between two forms of a guest, mostly in heavily doped or implanted samples, r²SCAN's mean miss was 2.55 eV (89%), with every sign right. Most of that miss is from two shifts in SiO₂ between forms of opposite charge, which it made about 2.5 times too large.", "known_error": "In our tests in r²SCAN, a cell about twice as large moved 35 shifts at 16 charged defects by a mean 0.02 eV (1.5% of their mean size) and at most 0.08, and 12 shifts at 6 neutral ones by a mean 0.04 eV (6%) and at most 0.15, at a deep defect in silicon. A cutoff of 600 eV with harder PAW files for the light elements moved 20 shifts by a mean 0.01 eV (0.7%). Like atoms' core levels in the perfect cells differ by up to 0.04 eV, and mostly by under 0.01, so a shift of under 0.1 eV means little. Searching 61 defects again, with three times the random moves, found a lower state at 7 of their 183 stable charges (4%).", "notes": ["Any electrons in the empty site are counted in its neighbours' Bader charges, and can be shared out unevenly among like atoms, so only their sum is reliable.", "In our tests on a few gas molecules, the frozen core of this PAW file for Si made Si 2p shifts about 10% larger than all-electron ΔSCF's in PySCF with bonds to F or Cl, and about 20% with bonds to O."], "lines": [{"line": "Si 2p", "atom": "Si1", "which": "the Si whose bonds the defect changes most, or one of several such, which is on or near a site of its own, 1.3 Å from the nearest part of the defect", "neighbours_in_r²SCAN": "3 N at 1.82 to 1.97 Å and 2 Si at 2.44 Å", "Bader_charge_in_r²SCAN_e": 1.58, "against": "the line of Si in the perfect crystal", "shift_eV": {"r²SCAN": -3.86, "HSE06": -3.79, "PBEsol": -3.57}, "agreement_between_methods": "The three methods agree on the sign. They span 0.29 eV, or 8% of their mean size.", "parts_in_r²SCAN_eV": {"initial_state": -2.97, "screening": -0.89}, "alignment_and_images_included_in_r²SCAN_eV": -1.29, "reference_sites_in_r²SCAN": [{"neighbours": "4 N at 1.73 to 1.74 Å", "Bader_charge_e": 3.08}]}, {"line": "N 1s", "atom": "N12", "which": "of the N at and around the defect, the one with the largest initial-state shift, which is on or near a site of its own, 3.0 Å from the nearest part of the defect", "neighbours_in_r²SCAN": "3 Si at 1.67 to 1.87 Å", "Bader_charge_in_r²SCAN_e": -2.32, "against": "the line of N on the same kind of site in the perfect crystal", "shift_eV": {"r²SCAN": -2.53, "HSE06": -2.55, "PBEsol": -2.43}, "shift_from_the_mean_line_of_all_its_sites_eV": {"r²SCAN": -2.43, "HSE06": -2.45, "PBEsol": -2.33}, "agreement_between_methods": "The three methods agree on the sign. They span 0.12 eV, or 5% of their mean size.", "parts_in_r²SCAN_eV": {"initial_state": -2.3, "screening": -0.23}, "alignment_and_images_included_in_r²SCAN_eV": -1.25, "reference_sites_in_r²SCAN": [{"is_this_atom's": true, "share": 0.75, "neighbours": "3 Si at 1.73 to 1.74 Å", "Bader_charge_e": -2.31, "shift_from_the_mean_eV": 0.1}, {"share": 0.25, "neighbours": "3 Si at 1.73 Å", "Bader_charge_e": -2.31, "shift_from_the_mean_eV": -0.3}]}, {"line": "Si 2p", "atom": "Si3", "which": "of the Si at and around the defect, the one with the largest initial-state shift, which is on or near a site of its own, 1.5 Å from the nearest part of the defect", "neighbours_in_r²SCAN": "3 N at 1.84 to 1.87 Å and 1 Si at 2.44 Å", "Bader_charge_in_r²SCAN_e": 1.69, "against": "the line of Si in the perfect crystal", "shift_eV": {"r²SCAN": -3.95, "HSE06": -3.91, "PBEsol": -3.67}, "agreement_between_methods": "The three methods agree on the sign. They span 0.28 eV, or 7% of their mean size.", "parts_in_r²SCAN_eV": {"initial_state": -3.13, "screening": -0.82}, "alignment_and_images_included_in_r²SCAN_eV": -1.29, "reference_sites_in_r²SCAN": [{"neighbours": "4 N at 1.73 to 1.74 Å", "Bader_charge_e": 3.08}]}], "structure_in_r²SCAN": {"shape": "A 3-fold site of N is empty. Of the host's other atoms, these have drawn together: Si–Si from 3.05 to 2.44 Å and Si–Si from 3.05 to 2.44 Å. The empty site of N is of kind 1 of 2, which has 3 Si at 1.73 to 1.74 Å in the perfect crystal.", "largest_force_eV_per_Å": 0.03, "triplet_above_the_closed_shell_at_this_structure_and_k_point_eV": 0.64, "nearest_and_most_shifted_atoms": {"columns": "atom, x, y and z (Å from the defect's middle), Bader charge (e), and initial-state shift (eV; N 1s and Si 2p) from its own site in the perfect crystal, or for one of the defect's own atoms from its reference", "rows": ["Si1 -0.068 -1.307 -0.002 +1.58 -2.97", "Si2 0.038 0.779 -1.259 +1.69 -3.13", "Si3 0.031 0.782 1.260 +1.69 -3.13", "N4 1.007 -2.137 1.416 -2.28 -2.06", "N5 1.004 -2.148 -1.424 -2.28 -2.09", "N6 -1.402 1.913 -1.445 -2.29 -1.56", "N7 -1.405 1.918 1.454 -2.29 -1.57", "N8 1.399 2.003 1.498 -2.32 -2.05", "N9 1.400 2.004 -1.501 -2.32 -2.05", "N10 -1.489 -2.452 -0.006 -2.34 -2.07", "N11 0.049 0.035 -2.974 -2.32 -2.30", "N12 0.045 0.039 2.975 -2.32 -2.30", "Si13 -2.806 -1.380 -0.002 +3.07 -1.51", "Si14 2.132 2.435 -0.001 +3.07 -1.54", "Si15 0.183 -1.653 2.838 +3.07 -1.77", "Si16 0.182 -1.659 -2.844 +3.07 -1.78"]}, "primitive_cell_Å": ["0.0000 0.0000 -2.9061", "3.8027 -6.5865 0.0000", "-7.6055 0.0000 0.0000"], "supercell_matrix": [[0, 2, 1], [0, 1, -1], [-4, -1, 0]], "nearest_image_Å": 13.2}, "run_times": ["r²SCAN relaxation in VASP, with core levels and a triplet's single point (167 atoms): 662 s on 16 vCPUs (AMD EPYC).", "r²SCAN relaxation of the perfect cell in VASP, with core levels and Bader charges (168 atoms): 447 s on 16 vCPUs (AMD EPYC).", "r²SCAN single point in VASP, and its Bader charges in critic2, 2 runs (167 to 168 atoms): 190 to 265 s each on 16 vCPUs (AMD EPYC).", "r²SCAN single points without a core hole and with each, in VASP, from a semilocal warm-up, 3 runs (167 to 168 atoms): 382 to 877 s each on 16 vCPUs (AMD EPYC).", "HSE06 single point without a core hole, in VASP, from a semilocal warm-up, 2 runs (167 to 168 atoms): 684 to 727 s each on 16 vCPUs (Intel Xeon).", "HSE06 single point with a core hole, in VASP, from a semilocal warm-up, 6 runs (167 to 168 atoms): 679 to 999 s each on 16 vCPUs (AMD EPYC, Intel Xeon).", "PBEsol single points without a core hole and with each, in VASP, from a semilocal warm-up, 3 runs (167 to 168 atoms): 148 to 557 s each on 16 vCPUs (AMD EPYC, Intel Xeon).", "PBEsol single point without a core hole, in VASP, from a semilocal warm-up (168 atoms): 168 s on 16 vCPUs (AMD EPYC)."]}